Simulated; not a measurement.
{"formula": "Mg7SiN6", "space_group": "Ibam", "property": "Seebeck coefficient against doping and temperature", "of": {"carriers": "holes"}, "method": {"name": "Boltzmann equation at a constant relaxation time, on HSE06's bands with spin–orbit coupling, as our own script fitted them to its levels and r²SCAN's", "program": "The DFT code and BoltzTraP2 26.3.1", "known_error": "In our only tests with gaps over 1 eV in r²SCAN, on three oxides and TiCoSb, whose gaps reach 2.2 eV, it fell short of all 14 measured coefficients, typically by a third."}, "notes": ["BoltzTraP2 interpolated the bands from 113 k-points that symmetry leaves distinct, and misses further points near the edges by about 3 meV.", "Each mass is that of one parabolic band with as many holes and the same conductivity or Seebeck coefficient.", "The values without an axis are for grains of all orientations side by side.", "While one sign of carrier conducts, the coefficient depends on how the relaxation time changes with energy, and not on its length. The second set of values has scattering in proportion to the density of states, which in doped crystals missed measurements by more, nearly always falling short, and sometimes had the wrong sign.", "Doping only moves the Fermi level in the static crystal's bands, which is crude at 10²¹ per cm³. Phonon drag and polarons are left out, and whether the crystal can be so doped or so heated isn't calculated.", "The remaining notes are on the crystal's structure and ground state.", "The gap in r²SCAN is typically 20 to 30% too narrow, by our tests."], "caution": "Some of these results are doubtful; see the notes after them.", "values": {"net_doping_per_cm3": [1e+18, 1e+19, 1e+20, 1e+21], "seebeck_coefficient_microvolt_per_K": {"300 K": [516, 320, 145, 68], "600 K": [648, 450, 263, 125], "900 K": [743, 545, 351, 180]}, "seebeck_coefficient_with_scattering_by_density_of_states_microvolt_per_K": {"300 K": [456, 262, 89, -45], "600 K": [562, 364, 173, 10], "900 K": [643, 445, 249, 67]}, "seebeck_coefficient_by_axis_microvolt_per_K": {"a": {"300 K": [520, 324, 150, 91], "600 K": [667, 470, 284, 149], "900 K": [763, 565, 370, 197]}, "b": {"300 K": [520, 324, 150, 75], "600 K": [653, 456, 268, 125], "900 K": [743, 545, 350, 176]}, "c": {"300 K": [512, 316, 139, 48], "600 K": [634, 437, 248, 111], "900 K": [732, 534, 340, 174]}}, "conductivity_over_relaxation_time_1e18_per_ohm_m_s": {"300 K": [0.023, 0.23, 2.1, 12], "600 K": [0.015, 0.14, 1.3, 8.4], "900 K": [0.0081, 0.081, 0.78, 5.9]}, "conductivity_over_relaxation_time_by_axis_1e18_per_ohm_m_s": {"a": {"300 K": [0.013, 0.13, 1.2, 7.9], "600 K": [0.0087, 0.086, 0.82, 5.8], "900 K": [0.0053, 0.053, 0.52, 4.2]}, "b": {"300 K": [0.025, 0.25, 2.3, 15], "600 K": [0.016, 0.16, 1.5, 9.9], "900 K": [0.0092, 0.092, 0.88, 6.8]}, "c": {"300 K": [0.032, 0.32, 2.9, 13], "600 K": [0.019, 0.18, 1.7, 9.5], "900 K": [0.0097, 0.097, 0.93, 6.8]}}, "fermi_level_below_the_valence_band_top_eV": {"300 K": [-0.09, -0.03, 0.05, 0.19], "600 K": [-0.26, -0.14, -0.02, 0.13], "900 K": [-0.48, -0.3, -0.12, 0.07]}, "conductivity_mass_in_electron_masses": {"300 K": [1.2, 1.2, 1.3, 2.3], "600 K": [1.9, 1.9, 2.1, 3.4], "900 K": [3.5, 3.5, 3.6, 4.7]}, "seebeck_mass_in_electron_masses": {"300 K": [1.2, 1.2, 1.3, 2.3], "600 K": [1.7, 1.7, 1.8, 2.4], "900 K": [2.3, 2.3, 2.4, 2.7]}, "highest_power_factor_over_relaxation_time_1e10_W_per_m_K2_s": {"300 K": 5.6, "600 K": 13, "900 K": 19}, "doping_at_that_power_factor_per_cm3": {"300 K": 1e+21, "600 K": 7e+20, "900 K": 1e+21}, "seebeck_coefficient_at_that_power_factor_microvolt_per_K": {"300 K": 68, "600 K": 139, "900 K": 180}, "with_a_coefficient_of_at_least_100_microvolt_per_K": {"highest_power_factor_over_relaxation_time_1e10_W_per_m_K2_s": {"300 K": 4.5}, "doping_at_that_power_factor_per_cm3": {"300 K": 2e+20}, "seebeck_coefficient_at_that_power_factor_microvolt_per_K": {"300 K": 117}}, "gap_of_these_bands_eV": 2.8}, "structure": {"cell": {"a": 5.448, "b": 10.198, "c": 11.398}, "sites": [["Mg", "4a", 0, 0, 0.25], ["Mg", "8j", 0.2174, 0.0427, 0], ["Mg", "16k", 0.1057, 0.2712, 0.1202], ["Si", "4b", 0.5, 0, 0.25], ["N", "8j", 0.1291, 0.8449, 0], ["N", "16k", 0.1938, 0.3945, 0.3279]], "relaxed_in": "r²SCAN", "starting_structure": "a calculated one from the Alexandria database"}, "ground_state": {"method": "r²SCAN", "program": "dft", "energy_above_hull_meV_per_atom": 83, "magnetic_order": "none"}, "notes_on_the_results": {"notes": ["The bands are r²SCAN's, corrected by a fit to HSE06's own levels at 38 k-points. Near the edges the fit misses a point that is left out of it by about 4 meV, on average.", "The bands have a gap of 2.80 eV, against a gap of 2.23 eV in r²SCAN with spin–orbit coupling.", "Within 0.3 eV of their top, the valence bands have maxima at the zone-boundary point k = (0, 0, 1) (one valley), at Γ (one valley, 0.17 eV lower), at the zone-boundary point k = (0.5, 0.5, 0) (2 valleys, 0.19 eV lower), at a point near k = (0.29, 0, 0.99) (2 valleys, 0.25 eV lower) and further off at other points. Here k is in the reciprocal axes of the conventional cell. Valleys with a barrier of under 15 meV between them count as one.", "The highest power factor is sought among the dopings of 10¹⁷ to 10²¹ per cm³ that give the coefficient the carriers' own sign, and leave the Fermi level within 0.5 eV of the gap. At 300 and 900 K it is still rising at one of those limits. At 300 K its coefficient is under 100 μV/K in size, so the carriers' own conduction of heat would leave a poor thermoelectric."]}, "run_times": {"this_property": ["r²SCAN+SOC single point with band energies, 5 runs (28 atoms, 45 k-points): from 16 s (bands at 8 k-points) to 37 s (bands at 46 k-points) on 16 vCPUs (AMD EPYC), summing to 2.4 min.", "Gaussian-process model of a hybrid's correction to the bands, 3 runs: 1 s each on 4 vCPUs (AMD EPYC), summing to 3 s.", "HSE06+SOC single point with band energies, 5 runs (28 atoms, 3×3×3 k-mesh, bands at 6 k-points, light settings): 77 s to 2.0 min each on 32 vCPUs (AMD EPYC), summing to 7.6 min.", "BoltzTraP2, band interpolation and Boltzmann transport (28 atoms, 13 bands, 113 irreducible k-points): 3 s on 4 vCPUs (AMD EPYC).", "BoltzTraP2, band interpolation and search for valleys (28 atoms, 13 bands, 113 irreducible k-points): 2 s on 4 vCPUs (AMD EPYC).", "Together these used 4.7 vCPU-hours."]}}